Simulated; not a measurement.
{"formula": "TlAgTcCl6", "space_group": "P-31c", "property": "magnetic ground state among collinear orders", "method": {"name": "r²SCAN+rVV10", "program": "dft", "known_error": "On insulators without a U in our tests, it told rightly whether a magnet has a net moment or is an antiferromagnet in 124 of 135, missed measured ordered moments by 0.4 μB on average, and gave an order to 9 of 22 that really have none. Its competing phases and elements may have used any of our builds. Put on one zero, their energies agreed within 0.13 meV per atom in nine of ten, but about one magnetic run in fifty ended in another state."}, "notes": ["The moments are spins alone, and a site's is that within a sphere whose radius is about 0.4 of its atom's shortest bond. That holds only a third to three quarters of a 4d or 5d ion's spin.", "The values with spin–orbit coupling rest on a further run, with no atom moved and the spins started along c. All the others leave it out.", "Without a U, the gap in r²SCAN+rVV10 of a compound with moments on an open d shell can be several times too narrow."], "caution": "Some of these results are doubtful; see the notes after them.", "structure": {"cell": {"a": 6.785, "c": 12.601}, "sites": [["Tl", "2b", 0, 0, 0], ["Ag", "2c", "1/3", "2/3", 0.25], ["Tc", "2d", "2/3", "1/3", 0.25], ["Cl", "12i", 0.0406, 0.3934, 0.641]], "relaxed_in": "r²SCAN+rVV10", "starting_structure": "a calculated one from the Alexandria database"}, "values": {"magnetic_order": "antiferromagnetic", "kind_of_order_is_decided_in_this_method": true, "net_moment_μB_per_formula_unit": 0.0, "site_moments_μB": {"Tc": [2.02, -2.02], "Cl": [0.04, -0.04]}, "with_spin_orbit": {"sizes_of_spin_moments_μB": {"Tc": 2.02}}, "without_it_on_the_same_k_points": {"sizes_of_spin_moments_μB": {"Tc": 2.02}}, "list_of_orders": [{"order": "the ground state's order (spins opposed in 2/3 of the Tc–Tc pairs at 6.79 Å and 1/3 at 7.42 Å)", "energy_meV_per_magnetic_atom": -9.8}, {"order": "spins opposed in 2/3 of the Tc–Tc pairs at 6.79 Å and half at 7.42 Å", "energy_meV_per_magnetic_atom": -9.5}, {"order": "spins opposed in 2/3 of the Tc–Tc pairs at 6.79 Å and 2/3 at 7.42 Å", "energy_meV_per_magnetic_atom": -9.2}, {"order": "spins opposed in none of the Tc–Tc pairs at 6.79 Å and all at 7.42 Å", "energy_meV_per_magnetic_atom": -5.8}, {"order": "parallel spins", "energy_meV_per_magnetic_atom": 0}]}, "ground_state": {"method": "r²SCAN+rVV10", "program": "dft", "energy_above_hull_meV_per_atom": 65}, "notes_on_the_results": {"notes": ["By their coarse meshes of k-points, the list's energies can be several meV off.", "Spins are opposed in 2/3 of the Tc–Tc pairs at 6.79 Å and in 1/3 at 7.42 Å. The spins form (100) layers 2.0 to 3.9 Å apart, two up and two down. With its spins parallel, the net moment is 3.00 μB per formula unit, which counts the spin outside the spheres too.", "This is the lowest state found from seven collinear starts. The list's distances and energies, per Tc, are from rougher runs with fewer k-points, on the structure relaxed from parallel spins. With the two compared states relaxed and with the full k-points, this state lies 9.8 meV per Tc below parallel spins. The list leaves out further states, from −2.9 up."]}}